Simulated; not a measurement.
{"title": "HF splitting its H–F bond, from starts over Si and N, on bare β-Si₃N₄(0001)", "sort": "an etchant's dissociation", "process": "chemical etching, by neutral molecules or atoms in a vacuum, with no ions, light or solvent", "equation": "the surface + HF(g) → F (on 1 Si) + H (on 1 N)", "notation": "A star marks an atom that is bound to the rest of the solid, a dot a dangling bond, and (g) one molecule or atom in the gas.", "surface": "bare β-Si₃N₄(0001).", "molecules": ["HF, hydrogen fluoride"], "series": [{"series": "A molecule parts over two of the surface's atoms (the proton's relay: none; the surface: bare β-Si₃N₄(0001); the atoms to which its halves are drawn: Si and N)", "what_changes": "the etchant", "here": "HF"}, {"series": "A molecule parts over two of the surface's atoms (the etchant: HF; the proton's relay: none; the atoms to which its halves are drawn: a cation and N)", "what_changes": "the surface and its site", "here": "bare β-Si₃N₄(0001); Si and N"}], "method": {"slab": "The slab was cut from the bulk crystal, with five atomic planes. Its lowest layers are held at the bulk's places, and their cut bonds are capped with H. Its top was annealed with the learned potential PET-MAD-S 1.6, and r²SCAN+rVV10 then chose among several forms. For this record DFT relaxed all but the 60 held atoms of the slab's 123 (Si₄₅N₆₀H₁₈), in a periodic cell of 13.16 by 13.16 Å at 120° (1.50 nm²) that is 22.5 Å high.", "dft": "Plane-wave PAW DFT, with a cutoff of 570 eV (around which the plane waves fade out), the Γ point alone, Gaussian smearing of 0.01 eV and a dipole correction. Each gas is one molecule in a box, at the same cutoff. Structures were converged on r²SCAN+rVV10's own forces, to 0.03 eV/Å unless a doubt says otherwise, by our optimiser, in which a learned potential only chooses the next point. Each energy is then a single point with a search for lower electronic states, magnetic ones included. The values in HSE06-D3(BJ), rev-vdW-DF2, RPBE and ωB97M-V are such single points on r²SCAN+rVV10's structures, and not those methods' own minima or saddles. RPBE has no dispersion term, so can put a state that dispersion binds, as it does a large adsorbed molecule, far too high.", "search": "Paths were searched with the potential PET-MAD (PET-MAD-S 1.6, learned from r²SCAN without spin), with D3(BJ) added. From 10 choices of reacting atoms it relaxed 80 poses with the bonds half made, tried to climb from 9 of them to saddles, and drove the bonds from 10 other starts, and found 11 paths, repeats included. The choices were of these sorts: over two bonded atoms; over two atoms that aren't bonded. One of the lowest paths was then tried in DFT. A lower path, or another reaction altogether, may exist. Any barrier between the gas and the path's start wasn't searched for in DFT. Beside those counts, a second search from 33 new starts, with another learned potential, offered DFT no further path.", "zero_point_terms": "They are harmonic, from the vibrations of 8 atoms at and around the reacting bonds, with all the others held."}, "known_errors": ["This sort of step hasn't been checked against measurements. Where 17 saddles from the same search were set against experiments, mostly for small molecules on silicon and metals, r²SCAN+rVV10's energy from the gas was off by 0.38 eV on average (70% of their mean size), and too low in 16.", "In a random 44 steps with a whole barrier, a harder search from another seed moved that by a mean 0.04 eV (3%), and lowered no highest saddle by over 0.05 eV, but in two it found only a barrier 0.3 or 0.5 eV (5 or 48%) higher. Of eight with a partial or stray path, it lowered one by 1.05 eV (75% of those barriers' mean). Of 11 with no barrier, it gave a saddle in one. ", "Energies are electronic ones, extrapolated to no smearing, with no zero-point, thermal or entropy terms and no spin–orbit coupling. They hold for this slab and coverage, and the slab's size wasn't varied for this case."], "doubts": ["This is the cleaved face, whose threefold Si and twofold N atoms have states in the gap. The crystal's own narrow channels run straight through the slab, to its held back."], "reacting_bonds": {"mechanism_searched": "The molecule's F is drawn towards Si, but may end elsewhere. Its H is drawn towards N, but may end elsewhere.", "site_and_mechanism": "over two bonded atoms", "bonds_to_break": ["F124–H125"], "pairs_that_the_search_drew_together": ["Si85–F124", "N99–H125"]}, "outcome": "No barrier was found along this path. DFT followed it downhill to the reacted state. It starts 0.21 eV below the reactants apart, with the gas's nearest atom 2.6 Å from one of the surface's.", "values": [{"quantity": "barrier from the path's start to its end", "definition": "No saddle was found, in r²SCAN+rVV10. The other methods didn't test that.", "eV": {"r²SCAN+rVV10": 0.0}}, {"quantity": "reaction energy", "definition": "The energy of the path's end less that of the reactants apart. It's negative where the step releases energy. The product is the minimum in which this path ends, and may not be the lowest.", "eV": {"r²SCAN+rVV10": -3.8, "HSE06-D3(BJ)": -3.67, "rev-vdW-DF2": -3.48, "RPBE": -3.05, "ωB97M-V": -3.73}, "agreement": "The slab's 4 methods with dispersion agree on the sign, and span 0.32 eV, or 8% of r²SCAN+rVV10's value. RPBE, without dispersion, has the same sign as r²SCAN+rVV10.", "zero_point_term_to_add_eV": {"r²SCAN+rVV10": 0.14}}, {"quantity": "reaction energy to the lowest product found", "definition": "The energy of the same bond's splitting, to the lowest product of a separate search over sites and conformers, which a learned potential proposed and DFT relaxed. No path to that product was calculated. This case's series take this value. Its route or site: over two bonded atoms. In it Si85 is bonded to F124, N99, N79 and N94; N99 is bonded to H125, Si85 and Si72; F124 is bonded to Si85; H125 is bonded to N99.", "eV": {"r²SCAN+rVV10": -4.25, "HSE06-D3(BJ)": -4.16, "rev-vdW-DF2": -3.9, "RPBE": -3.51, "ωB97M-V": -4.21}, "agreement": "The slab's 4 methods with dispersion agree on the sign, and span 0.35 eV, or 8% of r²SCAN+rVV10's value. RPBE, without dispersion, has the same sign as r²SCAN+rVV10."}], "states": {"about": "All of these are r²SCAN+rVV10's, unless a key names another method. An atom's number is its place in the cell, and a bonded neighbour is any atom within about 1.3 times the sum of the covalent radii, which at a saddle can be a mere contact. Energies count from the surface before the step, with any arriving gas far away. Stiff vibrations are the harmonic ones above 1300 cm⁻¹, of the atoms around the reacting bonds alone. A slab's gap and edges are those of the whole thin slab at its k-points, surface states and underside included, so they aren't the material's own. Where a molecule has no bound empty level, its LUMO is a state of its box. The dipole is the whole cell's, and is positive where its positive end is on top.", "in_order": [{"state": "the surface before the step", "is": "a minimum", "bonded_neighbours_Å": {"Si85": "N99 1.60, N79 1.70, N94 1.74", "N99": "Si85 1.60, Si72 1.68"}, "bader_charges_e": {"Si85": 3.04, "N99": -2.25}, "gap_eV": {"r²SCAN+rVV10": 2.91, "HSE06-D3(BJ)": 3.8}, "band_edges_from_the_vacuum_eV": {"r²SCAN+rVV10": {"highest_filled": -6.19, "lowest_empty": -3.28}, "HSE06-D3(BJ)": {"highest_filled": -6.75, "lowest_empty": -2.95}}, "dipole_e_Å": -1.13}, {"state": "the arriving gas", "is": "a molecule of HF", "lengths_Å": {"F124–H125": 0.92}, "stiff_vibrations_per_cm": [4095], "bonded_neighbours_Å": {"F124": "H125 0.92", "H125": "F124 0.92"}, "bader_charges_e": {"F124": -0.72, "H125": 0.72}, "homo_lumo_gap_eV": {"r²SCAN+rVV10": 9.73, "HSE06-D3(BJ)": 10.74}}, {"state": "the path's start", "is": "no minimum, but the point from which DFT's free relaxation began, as the potential's search placed it", "energy_eV": -0.21, "lengths_Å": {"F124–H125": 0.92, "Si85–F124": 3.76, "N99–H125": 2.59}}, {"state": "the path's end", "is": "a minimum", "energy_eV": -3.8, "lengths_Å": {"F124–H125": 2.32, "Si85–F124": 3.33, "N99–H125": 1.02}, "stiff_vibrations_per_cm": [3472], "bonded_neighbours_Å": {"Si85": "N99 1.67, N79 1.67, N94 1.68", "N99": "H125 1.02, Si85 1.67, Si72 1.77", "F124": "Si91 1.59", "H125": "N99 1.02"}, "bader_charges_e": {"Si85": 3.07, "N99": -2.0, "F124": -0.88, "H125": 0.45, "sum over the atoms from the gas": -0.43}, "gap_eV": {"r²SCAN+rVV10": 2.49, "HSE06-D3(BJ)": 3.35}, "dipole_e_Å": -1.14, "other_bonds_since_the_reactants": "Si91–F124 formed"}]}, "structures": {"about": "Positions in Å of the reacting groups and the atoms that hold them, with the vacuum along +z. The minima and saddles are r²SCAN+rVV10's. The slab is periodic in its plane, so two bonded atoms may be printed a cell apart.", "the path's start": "Si72 -1.18 2.40 11.65; N79 2.01 1.44 11.55; Si85 1.33 2.35 12.81; Si91 1.38 5.26 12.79; N94 2.19 3.79 13.26; N99 -0.26 2.36 13.06; F124 0.11 1.48 16.26; H125 -0.41 1.87 15.60", "the path's end": "Si72 -1.21 2.41 11.56; N79 1.97 1.42 11.54; Si85 1.46 2.43 12.77; Si91 1.19 5.37 13.06; N94 2.22 3.85 13.25; N99 -0.19 2.38 13.00; F124 0.22 5.12 14.30; H125 -0.55 3.02 13.71"}, "run_times": ["search for the step's paths with the learned potential PET-MAD and D3(BJ) (125 atoms): 511 s on 16 vCPUs (Intel Xeon).", "starts for a second search with the learned potential PET-MAD and D3(BJ) (125 atoms): 392 s on 8 vCPUs (AMD EPYC).", "searches for saddles and their ends with a learned potential, and not DFT (125 atoms): 10 s on one shared H100.", "r²SCAN+rVV10 relaxation, with the learned potential PET-MAD choosing the steps, 4 runs (123 to 125 atoms): 36 to 47 s each on 16 vCPUs (AMD EPYC).", "r²SCAN+rVV10 single point, with a search for lower electronic states, 6 runs (123 to 125 atoms): 43 to 60 s each on 16 vCPUs (AMD EPYC).", "r²SCAN+rVV10 relaxation of a molecule in the DFT code, with the learned potential PET-MAD choosing the steps (2 atoms): 11 s on 8 vCPUs (AMD EPYC).", "r²SCAN+rVV10 single point of a molecule in the DFT code, with a search for lower electronic states (2 atoms): 17 s on 8 vCPUs (AMD EPYC).", "r²SCAN+rVV10 search for saddles and their ends in the DFT code, with the learned potential PET-MAD choosing the steps (125 atoms): 189 s on 16 vCPUs (AMD EPYC).", "search for the lowest product with the learned potential PET-MAD and D3(BJ) (125 atoms): 412 s on 16 vCPUs (AMD EPYC).", "rev-vdW-DF2 single point, with a search for lower electronic states, 2 runs (123 to 125 atoms): 30 to 32 s each on 16 vCPUs (AMD EPYC).", "RPBE single point, with a search for lower electronic states, 2 runs (123 to 125 atoms): 19 to 55 s each on 16 vCPUs (AMD EPYC, Intel Xeon).", "HSE06-D3(BJ) single point, with a search for lower electronic states (125 atoms): 426 s on 16 vCPUs (Intel Xeon).", "ωB97M-V single point, with a search for lower electronic states (125 atoms): 694 s on 16 vCPUs (AMD EPYC).", "rev-vdW-DF2 single point of a molecule in the DFT code, with a search for lower electronic states (2 atoms): 9 s on 8 vCPUs (AMD EPYC).", "RPBE single point of a molecule in the DFT code, with a search for lower electronic states (2 atoms): 6 s on 8 vCPUs (AMD EPYC).", "HSE06-D3(BJ) single point of a molecule in the DFT code, with a search for lower electronic states (2 atoms): 12 s on 8 vCPUs (AMD EPYC).", "ωB97M-V single point of a molecule in the DFT code, with a search for lower electronic states (2 atoms): 30 s on 8 vCPUs (AMD EPYC).", "HSE06-D3(BJ) single point, with a search for lower electronic states (123 atoms): 12 s on one H100.", "ωB97M-V single point, with a search for lower electronic states (123 atoms): 30 s on one H200.", "rev-vdW-DF2 single points on 2 structures in the DFT code, with a search for lower electronic states (125 atoms): 64 s on 16 vCPUs (AMD EPYC).", "RPBE single points on 2 structures in the DFT code, with a search for lower electronic states (125 atoms): 55 s on 16 vCPUs (AMD EPYC).", "HSE06-D3(BJ) single points on 2 structures in the DFT code, with a search for lower electronic states (125 atoms): 26 s on one H100.", "ωB97M-V single points on 2 structures in the DFT code, with a search for lower electronic states (125 atoms): 51 s on one H200.", "r²SCAN+rVV10 force constants by finite differences in the DFT code, 3 runs (123 to 125 atoms): 361 to 764 s each on 16 vCPUs (AMD EPYC 9755, Intel Xeon 6975P-C).", "r²SCAN+rVV10 force constants by finite differences in the DFT code (2 atoms): 25 s on 8 vCPUs (AMD EPYC)."]}